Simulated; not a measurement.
{"property": "binding of a point defect to a dislocation", "host": "GaN", "host_structure": "wurtzite", "dislocation": "perfect basal screw dislocation", "burgers_vector": "1/3⟨11-20⟩, 3.18 Å long", "line": "⟨11-20⟩", "form": "shuffle set, in the middle of a six-membered ring (rings as seen along the line)", "defect": "Li in place of Ga", "series": ["Substitutes for Ga, and its vacancy, at the perfect basal screw dislocation (shuffle set) in GaN, by defect", "Li in place of Ga at the dislocations of GaN, by dislocation"], "definition": "The defect's energy in the perfect crystal less that at its best place found at the core, each over the same cell without it, so that a positive value means attraction. The defect is defined by the atoms added and removed, and may take any shape. The main value has the Fermi level at the middle of each method's own gap, and on each side the charge that HSE06 makes stable there, among those found. The cores' own bands keep their filling.", "cell": "A periodic cell of 576 atoms, 12.7 Å long along the line, has two straight dislocations of opposite sign. Each lies 16 Å from the nearest other, and the cell was strained to cancel its mean stress, except along the line. They were begun undissociated, and the cell is too small for widely split partials. One dislocation takes the defect.", "method": "Plane-wave PAW DFT in our DFT code, at 0 K, with no vibrations or spin–orbit coupling. Every run has a cutoff of 330 eV (the middle of its fade, and below the program's default for many elements) and Gaussian smearing of 0.01 eV. r²SCAN relaxed the structures, at its own lattice. The values in HSE06 and a dielectric-dependent r²SCAN hybrid (18.4% exact exchange, which is 1/ε∞ in r²SCAN) are single points on those. Each supercell's energy follows our DFT code's search for lower electronic states, magnetic ones included. The reference is a perfect supercell of 576 atoms with the same length along the line. Forces are under 0.02 eV/Å, at the k-point (¼, ¼, ¼). Charged cells have Kumagai and Oba's correction, with r²SCAN's static permittivity (a mean of 9.9), and the two cells are aligned by the potential at the atoms farthest from the cores. A charge counts only where our own test finds its carriers bound to the defect, and not spread through the cell or along a core. A carrier that only a hybrid's own relaxation would trap is missed.", "search": "At the core the learned potential PET-MAD made 57 relaxations, from unlike sites and from random leaps. At each charge of the main search another learned potential relaxed 34 starts. DFT relaxed 14 structures: the lowest of those and some sites picked for their strain or bonding, and at other charges its own lowest and some with a bond opened. The perfect crystal was searched likewise, with 12 in DFT.", "known_errors": "This kind of calculation missed its small check against measurements. In Si, r²SCAN binds neutral O 44% and neutral B 90% more strongly than measured, and neutral Au 53% more weakly, though measurements average over sites. A weaker check of sites, mostly against images of nitride alloys, passed with 9 of 10: in eight cases in GaN, AlN and diamond (four from one experiment) r²SCAN puts the solute on the observed side of the core, as its size alone would, and in GaN it picks the dislocation that gathers more Al, but not the one that gathers more Mg. Binding energies in other hosts, and the charge levels, are unchecked. In 15 repeats, a cell with 1.8 times the atoms changed r²SCAN's binding by 0.025 eV (3%) on average, and by up to 0.08 eV (20%) for a charged dopant in GaAs. In 5, a longer line changed it by 0.016 eV (1%) on average. In 29 random cases, two searches from different seeds, one twice as wide and neither with exchanges of atoms, gave main values within 0.05 eV in 25. For a vacancy and an interstitial in SiC they differed by 0.6 and 0.7 eV (19 and 66%). In 6 cases the energy at some charge differed by over 0.1 eV, so the other charges and the levels are less sure. On 67 bindings in 14 semiconductors, r²SCAN in VASP differed by 0.024 eV (2%) on average, and at most by 0.18 eV (43%), for Cu in InP. That leaves out five in which VASP ended in another spin state, and those in which it gave no value. In 58 tests of r²SCAN, PBEsol and RPBE on small cells, these settings gave forces within 0.5% of those at 600 eV with the default cores.", "charge": {"at_the_core": -2, "in_the_perfect_crystal": -2}, "binding_energy_eV": {"r²SCAN": 0.98, "HSE06": 1.01, "dielectric-dependent r²SCAN hybrid": 1.04}, "agreement": "All find attraction. They span 0.06 eV, or 6% of their mean size.", "by_charge": {"+2": {"r²SCAN at the core": "leaves holes in a band", "r²SCAN in the perfect crystal": "leaves holes in a band"}, "+1": {"r²SCAN at the core": "not calculated", "r²SCAN in the perfect crystal": "4 N at 2.03–2.09 Å, 3.0 μB, and metastable, as freeing carriers to a band gains 0.05 eV"}, "0": {"r²SCAN at the core": "4 N at 2.06–2.31 Å, 2.0 μB", "r²SCAN in the perfect crystal": "4 N at 1.95–2.15 Å, 2.0 μB", "binding_eV": {"r²SCAN": 1.62, "HSE06": 1.81}}, "−1": {"r²SCAN at the core": "4 N at 1.96–2.27 Å, 1.0 μB", "r²SCAN in the perfect crystal": "4 N at 1.98–2.29 Å, 1.0 μB", "binding_eV": {"r²SCAN": 1.36, "HSE06": 1.43}}, "−2": {"r²SCAN at the core": "3 N at 1.95–2.11 Å, 0.0 μB", "r²SCAN in the perfect crystal": "4 N at 2.03–2.05 Å, 0.0 μB", "binding_eV": {"r²SCAN": 0.98, "HSE06": 1.01}}}, "charge_levels": {"about": "Transitions between the charges that count, in eV above the perfect crystal's valence edge, so with no shallow, hydrogen-like ones. HSE06 has only the charges that r²SCAN makes stable in or near its gap, at the core or in the crystal. The core's are given only within the window in which the clean core stays neutral, as judged by the clean array's bands and by opening a bond to trap two carriers, with like trials of one. Here it's narrowed by a deeper trap, which separate runs found by relaxing a guest's charged form without the guest.", "r²SCAN": {"crystal's_gap": 2.37, "in_the_perfect_crystal": {"0/−1": 0.25, "−1/−2": 0.72}, "window": [0.16, 2.15], "at_the_core": {"0/−1": 0.51, "−1/−2": 1.1}, "binding_eV_with_the_Fermi_level_at_the_window's_ends": [1.62, 0.98]}, "HSE06": {"crystal's_gap": 3.21, "in_the_perfect_crystal": {"0/−1": 0.48, "−1/−2": 1.14}, "window": [0.24, 2.98], "at_the_core": {"0/−1": 0.86, "−1/−2": 1.56}, "binding_eV_with_the_Fermi_level_at_the_window's_ends": [1.81, 1.01]}}, "by_place": {"about": "r²SCAN's binding at each unlike place that it relaxed, with the charge 0 there and in the perfect crystal.", "columns": ["x from the core's middle (Å)", "y", "the clean site's volume (% over the crystal's)", "nearest atoms", "binding (eV)"], "rows": [[1.0, -0.9, 2.1, "4 N at 2.06–2.31 Å", 1.62], [-1.7, -1.0, 0.2, "3 N at 1.98–2.08 Å", 1.53], [-0.8, 1.7, 2.1, "4 N at 2.04–2.40 Å", 1.51], [2.0, 1.8, -0.8, "4 N at 1.95–2.30 Å, with 0 μB, for 2 in the crystal", 1.18], [-9.1, 7.0, 0.0, "4 N at 1.98–2.22 Å, with 0 μB, for 2 in the crystal", 0.04, "between the dislocations"]]}, "structures_in_r²SCAN": {"about": "Of the main states. Atoms are given in Å from the guest, with z along the line, and at the core y normal to (0001). The crystal's nearest neighbours are 1.95 Å apart. A Löwdin charge depends on its basis, and suits only a comparison of the two places.", "clean_core": {"period_ang": 3.18, "in_6.37_ang_of_line": {"rings_of_3_4_5_or_7_atoms": {}, "atoms_without_their_four_usual_neighbours": {}}, "shortest_and_longest_bonds_ang": {"Ga–N": [1.9, 2.14]}, "least_and_greatest_bond_angle_deg": [91, 130]}, "at_the_core": {"ang_from_the_core's_middle": 2.0, "clean_site's_Voronoi_volume_percent_over_the_crystal's": 0.2, "clean_site's_neighbours": {"N": 4}, "electron's_potential_energy_at_the_clean_site_over_the_far_atoms'_eV": -0.24, "nearest_atoms": "3 N at 1.95–2.11 Å", "ang_off_its_site": 0.15, "host_atoms_that_moved_over_0.3_bonds": 0, "Lowdin_charge_e": 0.8, "moment_added_to_the_cell_muB": 0.0, "charge_correction_eV": 0.37, "atoms": ["Li 0.00 0.00 0.00", "N 1.15 -0.69 -1.41", "N -1.82 -0.73 -0.01", "N 0.03 1.98 -0.75", "N 1.27 -0.76 2.00", "Ga 1.00 2.45 0.79", "Ga 2.76 -0.08 -0.45", "Ga 1.04 -2.56 -1.08", "Ga 0.08 -0.03 -2.98", "Ga -2.65 -0.06 1.52", "Ga -2.67 -0.06 -1.59", "Ga -1.75 2.53 -0.46", "Ga -1.71 -2.61 0.25", "N 0.02 1.85 2.55", "Ga 0.08 -0.05 3.21", "N 0.12 -3.27 0.50", "N 2.82 1.85 0.22"]}, "in_the_perfect_crystal": {"nearest_atoms": "4 N at 2.03–2.05 Å", "ang_off_its_site": 0.0, "host_atoms_that_moved_over_0.3_bonds": 0, "Lowdin_charge_e": 0.78, "moment_added_to_the_cell_muB": 0.0, "charge_correction_eV": 0.38, "atoms": ["Li 0.00 0.00 0.00", "N -0.96 -0.66 1.66", "N -0.96 -0.66 -1.66", "N 1.93 -0.66 0.00", "N 0.00 2.05 0.00", "Ga 1.83 -2.54 0.00", "Ga -0.91 -2.54 1.58", "Ga -0.91 -2.54 -1.58", "Ga 1.80 2.57 0.00", "Ga -0.90 2.57 1.56", "Ga -0.90 2.57 -1.56", "Ga -0.02 -0.01 3.14", "Ga -0.02 -0.01 -3.15", "Ga 2.73 -0.01 1.56", "Ga 2.73 -0.01 -1.56", "Ga -2.72 -0.01 1.59", "Ga -2.72 -0.01 -1.59", "N 0.00 -3.23 0.00"]}}, "run_times": ["r²SCAN relaxation of the host alone in the dipole's cell, with a search for lower electronic states, in our DFT code (576 atoms): 417 s on 32 vCPUs (AMD EPYC).", "a search of a defect's sites and shapes, with the learned potential PET-MAD, 2 runs (576 atoms): 285 to 312 s each on 16 vCPUs (AMD EPYC).", "r²SCAN relaxation of the defect in the dipole's cell, with a search for lower electronic states, in our DFT code, 14 runs (576 atoms): 28 to 195 s each on one H100.", "relaxations with a learned potential, and not DFT, 9 runs (576 atoms): 3 to 12 s each on one shared H100.", "HSE06 single point of the defect in the dipole's cell, with a search for lower electronic states, in our DFT code, 3 runs (576 atoms): 62 to 74 s each on one H100.", "HSE06 single point of the host alone in the dipole's cell, with a search for lower electronic states, in our DFT code (576 atoms): 57 s on one H200.", "r²SCAN relaxation of carriers that the clean core traps, in the dipole's cell, with a search for lower electronic states, in our DFT code, 4 runs (576 atoms): 450 to 2,179 s each on 32 vCPUs (AMD EPYC, Intel Xeon).", "dielectric-dependent r²SCAN hybrid single point of the defect in the dipole's cell, with a search for lower electronic states, in our DFT code (576 atoms): 78 s on one H100.", "dielectric-dependent r²SCAN hybrid single point of the host alone in the dipole's cell, with a search for lower electronic states, in our DFT code (576 atoms): 71 s on one H200.", "r²SCAN relaxation of the host alone in the perfect supercell, with a search for lower electronic states, in our DFT code (576 atoms): 513 s on 32 vCPUs (AMD EPYC).", "r²SCAN relaxation of the defect in the perfect supercell, with a search for lower electronic states, in our DFT code, 12 runs (576 atoms): 31 to 239 s each on one H100.", "HSE06 single point of the defect in the perfect supercell, with a search for lower electronic states, in our DFT code, 4 runs (576 atoms): 63 to 117 s each on one H100.", "HSE06 single point of the host alone in the perfect supercell, with a search for lower electronic states, in our DFT code (576 atoms): 57 s on one H200.", "dielectric-dependent r²SCAN hybrid single point of the defect in the perfect supercell, with a search for lower electronic states, in our DFT code (576 atoms): 77 s on one H100.", "dielectric-dependent r²SCAN hybrid single point of the host alone in the perfect supercell, with a search for lower electronic states, in our DFT code (576 atoms): 70 s on one H200."]}